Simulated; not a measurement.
{"formula": "BeSe", "space_group": "F-43m", "property": "point defect", "of": {"defect": "V on Be's site"}, "method": {"name": "HSE06 supercell at one k-point, with the atoms held where r²SCAN left them after a search in PBEsol, and corrected for its size", "program": "VASP 6.6.1, with our DFT code for the band gap and the permittivities, and pydefect 0.10.1 for the correction", "known_error": "Twelve levels of V to Ni in five semiconductors, none an oxide or halide, lay 0.2 eV too near the valence band on average and up to 0.75."}, "notes": ["Where V has a partly filled d or f shell, its levels are less sure, since its structures and spins are r²SCAN's, and a hybrid too can misplace such a shell.", "Only the nearest neighbours are listed, so longer bonds may be left out.", "The remaining notes are on the crystal's structure and ground state.", "The gap in r²SCAN is typically 20 to 30% too narrow, by our tests."], "caution": "Some of these results are doubtful; see the notes after them.", "values": {"host_band_gap_eV": 3.49, "stable_charges": [1, 0, -1], "transition_levels": [{"charges": "+1/0", "above_valence_band_eV": 1.49, "below_conduction_band_eV": 2.0}, {"charges": "0/-1", "above_valence_band_eV": 3.45, "below_conduction_band_eV": 0.04}]}, "structure": {"cell": {"a": 5.162}, "sites": [["Be", "4a", 0, 0, 0], ["Se", "4c", 0.25, 0.25, 0.25]], "relaxed_in": "r²SCAN", "starting_structure": "a calculated one from the Materials Project"}, "ground_state": {"method": "r²SCAN", "program": "our DFT code", "energy_above_hull_meV_per_atom": 0, "magnetic_order": "none"}, "notes_on_the_results": {"notes": ["Charges from +3 to −3 were calculated, in a supercell of 54 atoms whose images lie 11.0 Å apart. There, at one mean-value k-point, away from Γ, VASP relaxed 38 defect structures with PBEsol, and then, with r²SCAN, the best at each charge that the defect held. A relaxation stops, often at its first step in the second functional, once it is predicted to gain under 4 meV more in the first or 8 meV in the second, and that gain is counted. One that runs out of steps may have up to 50 meV left. The size correction (after Kumagai and Oba) uses a static permittivity of 7.5.", "VASP then ran HSE06 on four of the defect's structures and on the perfect cell, with the atoms held. Those are the states that were stable in r²SCAN or might become so, and the hybrid hasn't tested any other charge. The valence-band top is the perfect cell's highest level, moved by r²SCAN's step from its k-point to the true top, and the gap of 3.5 eV is HSE06's by our DFT code.", "As the Fermi level rises through the gap, the defect's charge goes from +1 to 0, then −1. (+1/0) lies 1.49 eV above the valence-band top and 2.00 eV below the conduction-band bottom. (0/−1) lies 3.45 eV above the valence-band top and 0.04 eV below the conduction-band bottom.", "Counting from the valence-band top, the study from r²SCAN's energies, in the same gap, has (+1/0) at 1.70 eV; (0/−1) at 3.42 eV.", "At a charge of +1, with two unpaired electrons and 89% of the atoms' spin on one V, it has 4 Se at 2.39 to 2.42 Å, where Be had 4 Se at 2.24 Å. At a charge of 0, with three unpaired electrons and 94% of the atoms' spin on one V, it has 4 Se at 2.44 Å, where Be had 4 Se at 2.24 Å. At a charge of −1, with four unpaired electrons and 93% of the atoms' spin on one V, it has 4 Se at 2.46 Å, where Be had 4 Se at 2.24 Å.", "The level (0/−1) lies so near the conduction-band bottom that the charge −1 may not be stable. HSE06 often makes so wide a gap too narrow, by a few tenths of an eV or, in the widest, by over 2 eV, so levels may lie further from one edge or both than is given, and one just inside the true gap may be missed."]}, "run_times": {"this_property": ["Our DFT code, r²SCAN single point (2 atoms, 7×7×7 k-mesh): 6 s on 4 vCPUs (Intel Xeon).", "Our DFT code, HSE06 single point with band energies (2 atoms, 5×5×5 k-mesh, bands at 2 k-points): 7 s on 16 vCPUs (Intel Xeon).", "Our DFT code, r²SCAN single point with band energies (2 atoms, 8×8×8 k-mesh, bands at 4 k-points): 5 s on 4 vCPUs (Intel Xeon).", "Our DFT code, r²SCAN DFPT Γ-point phonons, permittivity and Born charges with their ground state (2 atoms, 7×7×7 k-mesh, 7×7×7 k-mesh for the density and further k-points of its own for the field's response): 4 s on 4 vCPUs (AMD EPYC).", "pydefect, finite-size charge corrections, 44 runs: 1 to 3 s each on 4 vCPUs, summing to 88 s.", "Its runs, timed or not, include those on the perfect crystal, and the semilocal search for the defect's structures."]}}